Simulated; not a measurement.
{"formula": "BaUO2(PO4)F", "space_group": "P2_1/c", "property": "lattice thermal conductivity", "of": {"temperature_K": 300}, "method": {"name": "the phonons' Boltzmann equation with three-phonon, four-phonon and isotope scattering, and wave-like tunnelling between branches, on forces from r²SCAN", "program": "The DFT code, phono3py 4.13 and FourPhonon 1.3, with our own scripts for the force constants", "known_error": "In our test of r²SCAN near 300 K on 7 crystals with such strongly damped phonons, it was typically a factor of 1.4 from the measured value, and mostly too low."}, "notes": ["The conductivity is a mean over directions, for the perfect lattice as it is at 0 K, whether or not that survives to this temperature.", "The force constants were fitted to the forces in 70 randomly displaced supercells, with Born charges found by perturbation theory with r²SCAN.", "The strongest bonds set the cubic forces' share, which says little of a loosely held atom.", "The carriers' medians are weighted by the heat that each mode carries, and that of the free path needn't be the product of the other two. These medians follow whichever modes still carry the heat, so more scattering can raise them.", "Branches are counted from the lowest at each wavevector.", "The phonons' mesh has 105 wavevectors, and a listed mode's share of the heat is that of all its equivalent wavevectors together. The modes nearest Γ also stand for the longer waves that the mesh misses, so their shares, and those of the lowest frequencies, depend on the mesh. The four-phonon rates are sampled at random, so the lifetime and share of a mode that is scattered mostly that way can be far off.", "Tunnelling between branches is in the conductivity, and is left out of the shares of the heat and of the medians.", "Wavevectors q are in the reciprocal axes of the conventional cell.", "The vibrations are calculated without spin–orbit coupling, which can shift them with such heavy atoms.", "The remaining notes are on the crystal's structure and ground state.", "Where empty 5f levels set the gap, that in r²SCAN can be far narrower than a hybrid functional's, and we haven't tested it against measurement.", "With spin–orbit coupling a gap in r²SCAN is usually too narrow, so it needn't be nearer the real one than the gap without."], "caution": "Some of these results are doubtful; see the notes after them.", "structure": {"cell": {"a": 6.679, "b": 8.315, "c": 10.913, "beta": 92.6}, "sites": [["Ba", "4e", 0.1678, 0.2299, 0.4917], ["U", "4e", 0.393, 0.6153, 0.2634], ["P", "4e", 0.0908, 0.5378, 0.7338], ["O", "4e", 0.0464, 0.5371, 0.8686], ["O", "4e", 0.0942, 0.5139, 0.3484], ["O", "4e", 0.1483, 0.7075, 0.6893], ["O", "4e", 0.2607, 0.0829, 0.208], ["O", "4e", 0.3867, 0.5264, 0.1139], ["O", "4e", 0.4225, 0.706, 0.4116], ["F", "4e", 0.4424, 0.1586, 0.8225]], "relaxed_in": "r²SCAN", "starting_structure": "a measured one from the Crystallography Open Database"}, "values": {"conductivity_W_per_m_K": 0.89, "conductivity_by_axis_W_per_m_K": {"a": 1.0, "b": 1.0, "c": 0.62}, "isotopically_pure_conductivity_W_per_m_K": 0.89, "conductivity_in_100_nm_grains_W_per_m_K": 0.82, "conductivity_by_axis_within_one_100_nm_grain_W_per_m_K": {"a": 0.94, "b": 0.94, "c": 0.57}, "frequency_below_which_heat_is_carried_in_100_nm_grains_cm-1": {"50%": 45, "90%": 321}, "percent_of_heat_by_the_lowest_three_branches_in_100_nm_grains": 48, "lattice_thermal_diffusivity_mm2_per_s": 0.44, "isochoric_heat_capacity_MJ_per_m3_K": 2.02, "heat_carriers": {"median_free_path_nm": 6.1, "median_speed_km_per_s": 1.7, "median_lifetime_ps": 3.4, "percent_of_heat_capacity_that_carries_half_the_heat": 0.92}, "frequency_below_which_heat_is_carried_cm-1": {"50%": 39, "90%": 301}, "percent_of_heat_by_frequency_cm-1": {"0 to 100": 77, "100 to 200": 7, "200 to 300": 6, "300 to 400": 3, "400 to 500": 2, "500 to 600": 1, "over 600": 4}, "percent_of_heat_by_branch": {"1": 21, "2": 24, "3": 8, "4": 3, "5": 3, "6": 3, "7 to 120": 36}, "modes_that_carry_the_most_heat": [{"branch": 2, "at": "q = (1/7, 0, 0)", "equivalent_wavevectors": 2, "frequency_cm-1": 20, "speed_km_per_s": 2.7, "lifetime_ps": 21, "percent_of_heat": 5.2}, {"branch": 2, "at": "q = (0, 1/5, 0)", "equivalent_wavevectors": 2, "frequency_cm-1": 23, "speed_km_per_s": 2.6, "lifetime_ps": 15, "percent_of_heat": 4.1}, {"branch": 1, "at": "q = (0, 1/5, 1/3)", "equivalent_wavevectors": 4, "frequency_cm-1": 27, "speed_km_per_s": 1.8, "lifetime_ps": 12, "percent_of_heat": 3.0}, {"branch": 3, "at": "q = (0, 1/5, 0)", "equivalent_wavevectors": 2, "frequency_cm-1": 33, "speed_km_per_s": 3.7, "lifetime_ps": 5.6, "percent_of_heat": 3.0}, {"branch": 1, "at": "q = (0, 1/5, 0)", "equivalent_wavevectors": 2, "frequency_cm-1": 16, "speed_km_per_s": 1.9, "lifetime_ps": 18, "percent_of_heat": 2.7}, {"branch": 2, "at": "q = (0, 1/5, 1/3)", "equivalent_wavevectors": 4, "frequency_cm-1": 29, "speed_km_per_s": 2.1, "lifetime_ps": 7.2, "percent_of_heat": 2.5}, {"branch": 1, "at": "q = (1/7, 0, 0)", "equivalent_wavevectors": 2, "frequency_cm-1": 15, "speed_km_per_s": 2.0, "lifetime_ps": 19, "percent_of_heat": 2.5}, {"branch": 1, "at": "q = (0, 0, 1/3)", "equivalent_wavevectors": 2, "frequency_cm-1": 20, "speed_km_per_s": 1.8, "lifetime_ps": 14, "percent_of_heat": 2.5}], "heat_capacity_weighted_anharmonic_linewidth_percent_of_frequency": 4.3, "cubic_forces_at_classical_thermal_displacements_percent_of_harmonic": 15, "four_phonon_percent_of_heat_carrying_phonons_scattering": 22, "tunnelling_percent_of_conductivity": 36}, "ground_state": {"method": "r²SCAN", "program": "dft", "energy_above_hull_meV_per_atom": 0, "magnetic_order": "none"}, "notes_on_the_results": {"notes": ["The conductivity would be 25% higher without four-phonon scattering, and unchanged in the relaxation-time approximation.", "Our own correction for the longest sound waves, which phono3py's mesh samples poorly, gives 11% of the conductivity.", "The grains' walls are taken to scatter every phonon. The conductivity in grains includes 0.32 W/(m K) of tunnelling, which was calculated again with the walls' scattering added to the modes' widths. The values by axis within one grain include tunnelling.", "Tunnelling isn't calculated again for the mean values without four-phonon scattering and with one isotope of each element, but is held at 0.32 W/(m K).", "By the fitted force constants, the lowest optical mode at Γ is 32 cm⁻¹, with 61% of its kinetic energy on Ba, 19% on U and 16% on O; and the lowest mode of the waves that double the cell, at q = (1/2, 0, 1/2), is 25 cm⁻¹, with 58% of its kinetic energy on Ba, 19% on O and 19% on U. Under 40 cm⁻¹ the fit can be off by tens of cm⁻¹, and can hide a weak instability. A mode can be low because its atoms are heavy, so these shares needn't show which atom is held most loosely.", "At 300 K its phonons are strongly damped. Heat then also shifts their frequencies, which is left out, and can change the value by a third or more.", "A separate calculation of its harmonic spectrum, by frozen waves, found no imaginary mode at its own wavevectors.", "The remaining notes are on the crystal's structure and ground state.", "The ground state's band edges weren't searched for again with spin–orbit coupling, so its gap with that may be too wide."]}, "run_times": {"this_property": ["Drawing of randomly displaced supercells: 6 s on 4 vCPUs (AMD EPYC).", "r²SCAN single point, 74 runs: from 11 s (120 atoms, 2 k-points) to 2.2 min (200 atoms, 4 k-points) on 16 vCPUs, summing to 57 min.", "r²SCAN DFPT permittivity and Born charges with their ground state (40 atoms, 24 k-points, 96-point k-mesh for the field's response in a reduced basis): 15 min on 16 vCPUs (Intel Xeon).", "phono3py and FourPhonon, phonon Boltzmann transport with three-phonon scattering and randomly sampled four-phonon processes, after a fit of force constants to given forces (40 atoms, 105 three-phonon q-points): 15 min on 16 vCPUs (AMD EPYC).", "Together these used 23 vCPU-hours."]}}